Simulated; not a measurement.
{"material": "amorphous SiO₂/largely crystalline HfO₂ with an oxide layer of 50% Mg and 50% U", "family": "dipole layers between amorphous silica and largely crystalline hafnia", "design": {"dopant": "U", "codopant": "Mg", "share": 50}, "added_cations_1e14_per_cm2": {"Mg": 3.63, "U": 3.63}, "method": "Learned potentials made this structure. NEP89 quenched the two films, and PET-MAD relaxed them, and then, with every mass set to 25 u, melted the middle of the stack at 5000 K, held it at 3200 K for 4.5 ps, cooled it to 1400 K in 9 ps and then to 100 K, and relaxed it. r²SCAN at 500 eV (PAW, Γ point, dipole correction) then relaxed it for up to 12 steps, towards 0.12 eV/Å. Atoms tagged 0 stayed where the potentials put them, and those tagged 2 moved as one body. The undoped stacks' and crystalline oxides' values were calculated beforehand in the DFT code, with the same PAW files. A threshold shift is the vacuum step of a blank, which is the same stack with a layer of HfO₂, less this stack's.", "check_against_measurements": "This method missed its check: for six elements, differences between mean shifts were 0.32 V off, where 0.25 was allowed and predicting no change gives 0.44. That supports a large change's direction, and not its size. The other quantities are unchecked. No measured shift was compared for U.", "limits": "There is no silicon channel, gate metal or fixed charge, and the layer was put at the interface by hand. The potentials have no explicit long-range electrostatics. PET-MAD's energies favour large dipoles more than r²SCAN's do, so it probably exaggerates differences between layers. The slab's free faces can set its gap. The melt's height is fixed by an assumed volume for each oxide, which the added thickness mostly repeats.", "note": "This is one small glass. Its step scatters from glass to glass by 0.6 to 1.2 V, depending on the layer, so only the mean of many is a prediction. A state's shares are as the DFT code divides it among the atoms, and another division would give other shares.", "zero_of_the_shifts": "The blank only adds HfO₂ to HfO₂, which should shift nothing, yet its vacuum step lies 0.26 ± 0.05 V from that of the stack with no layer, for an unknown cause. So the zero of these shifts is unsure by about that much, and those from the blank were mostly more negative than the measured ones.", "threshold_shift_of_all_cells_V": {"mean": -0.366, "standard_error": 0.068, "cells": 126, "mean_from_the_stack_with_no_layer": -0.092}, "r2SCAN": {"vacuum_step_hafnia_less_silica_eV": -0.507, "slab_gap_eV": 0.793, "highest_filled_state_shares": {"O": 0.95, "Si": 0.0, "Hf": 0.05, "Mg": 0.0, "U": 0.0}, "lowest_empty_state_shares": {"O": 0.11, "Si": 0.0, "Hf": 0.0, "Mg": 0.0, "U": 0.89}, "threshold_shift_V": -1.168, "largest_force_left_eV_per_angstrom": 0.284, "dopants": {"Mg": {"effective_coordination_number": 4.61, "oxygen_bond_angstrom": 2.031, "share_of_its_oxygens_on_Si": 0.45, "share_of_its_oxygens_on_Hf": 0.55}, "U": {"effective_coordination_number": 4.48, "oxygen_bond_angstrom": 2.027, "share_of_its_oxygens_on_Si": 0.52, "share_of_its_oxygens_on_Hf": 0.38}}, "Si_O_Si_bridges": 40, "oxygens_on_one_Si": 16, "O_O_bonds": 0}, "structure_from_the_learned_potentials": {"cell_angstrom": [10.5, 10.5, 29.0], "elements": "O O O Si O O O Si Si Si O O O O Si O O O O O O O O O O Si Si O O O Si Si O Si O O Si O O O Si Si Si O Si O O Si O O O O O O O O Si O Si O O Si Si O Si O Si Si O Si O O O Hf O O Hf O O Hf O O O Hf O O Hf Hf Hf O O Hf Hf O O O Hf Hf O O O O O O O Hf O Hf Hf Hf O O O O O O O Hf O O Hf O O Hf O Hf O O O Hf Hf O Hf O O O O O O O O Hf Hf O Mg O O O O U O U O O O O O O O Mg Mg Mg U U O O O O", "tags": "100111011010110110000010100110101110001000001010011100100010110000110111221221111112122221112211212222122111121212221111221121111111212112222121111111111111111111111111", "positions_angstrom": [[4.787, 8.961, 14.301], [8.244, 7.063, 5.015], [1.873, 1.411, 6.834], [0.214, 1.358, 15.105], [8.719, 8.302, 11.102], [2.622, 6.169, 9.896], [1.326, 9.439, 7.103], [6.988, 5.99, 10.826], [0.117, 3.079, 9.282], [7.905, 9.722, 8.31], [8.404, 3.458, 15.483], [9.821, 8.393, 6.293], [6.322, 7.466, 10.854], [1.952, 2.849, 12.822], [4.308, 3.884, 6.223], [1.407, 0.648, 11.574], [3.832, 3.796, 10.444], [9.495, 9.501, 8.64], [7.973, 9.884, 5.099], [5.726, 4.216, 5.5], [7.394, 2.097, 5.367], [3.8, 10.243, 7.328], [5.821, 5.034, 11.47], [7.485, 3.846, 7.416], [7.355, 5.696, 9.289], [7.238, 3.66, 5.803], [0.405, 1.994, 6.583], [10.49, 2.593, 10.85], [3.973, 6.938, 12.892], [1.698, 5.361, 7.57], [3.506, 8.433, 13.455], [2.68, 9.256, 7.951], [2.205, 8.18, 14.408], [1.978, 9.719, 11.128], [7.101, 3.086, 12.934], [7.784, 0.582, 7.429], [1.443, 4.853, 6.039], [3.001, 4.612, 5.529], [10.17, 1.739, 13.494], [8.394, 4.509, 5.025], [8.338, 4.94, 8.274], [3.43, 1.327, 7.224], [1.965, 6.646, 8.509], [0.536, 7.417, 8.566], [7.184, 8.833, 10.958], [4.382, 4.26, 7.827], [9.537, 4.289, 9.187], [0.031, 8.687, 7.696], [7.431, 8.528, 7.272], [1.722, 3.385, 9.042], [3.198, 9.312, 12.114], [1.608, 5.692, 12.266], [0.649, 3.451, 5.946], [0.347, 5.81, 5.236], [7.017, 9.734, 9.63], [4.195, 2.248, 6.136], [9.213, 5.822, 5.551], [9.158, 5.789, 7.178], [7.625, 9.498, 13.611], [9.852, 1.128, 5.703], [2.492, 4.79, 14.699], [0.745, 1.988, 12.185], [8.248, 0.815, 5.876], [3.086, 7.684, 7.89], [8.273, 8.459, 5.856], [10.147, 2.132, 7.979], [9.869, 8.534, 12.235], [3.382, 3.438, 8.95], [3.798, 1.894, 8.696], [6.042, 4.231, 12.951], [0.742, 8.718, 11.433], [2.4, 9.637, 9.549], [9.164, 1.039, 21.709], [5.241, 9.876, 22.41], [8.022, 6.621, 18.482], [3.967, 2.733, 23.608], [5.44, 6.196, 22.098], [9.496, 7.932, 21.305], [2.013, 6.388, 20.506], [1.674, 4.435, 19.696], [6.735, 4.062, 18.411], [8.797, 6.13, 15.84], [0.044, 10.304, 19.756], [2.86, 7.759, 23.354], [5.576, 9.836, 18.369], [1.072, 4.409, 21.915], [5.334, 2.663, 22.067], [7.794, 0.996, 23.246], [0.402, 6.405, 21.897], [1.015, 2.525, 20.225], [2.404, 7.632, 17.741], [1.977, 0.809, 19.405], [2.62, 4.412, 23.217], [3.421, 9.714, 23.803], [8.862, 3.835, 21.369], [7.228, 6.719, 20.991], [0.002, 2.607, 22.174], [1.595, 9.029, 16.279], [6.039, 8.145, 22.899], [6.889, 5.984, 23.595], [3.826, 4.316, 21.572], [6.354, 4.382, 21.691], [10.133, 8.83, 16.689], [8.754, 9.517, 23.208], [1.166, 8.354, 22.445], [10.363, 4.541, 16.299], [1.289, 4.422, 17.74], [2.882, 5.757, 16.827], [8.415, 5.004, 19.57], [8.015, 7.618, 22.769], [10.091, 7.302, 13.256], [9.163, 2.666, 23.727], [5.019, 7.093, 19.421], [1.489, 2.742, 23.78], [1.59, 6.168, 23.659], [1.144, 0.75, 22.239], [2.871, 9.646, 19.909], [6.759, 7.961, 19.327], [8.314, 1.398, 18.654], [10.219, 4.815, 14.122], [10.251, 9.846, 21.646], [3.894, 7.786, 21.696], [1.258, 0.152, 17.637], [6.61, 0.625, 19.502], [6.178, 0.053, 23.985], [4.712, 3.345, 18.344], [6.542, 8.462, 16.368], [3.534, 4.968, 18.736], [8.142, 9.27, 18.424], [3.175, 7.741, 19.622], [9.679, 10.429, 17.919], [0.906, 2.755, 15.614], [7.926, 4.31, 23.093], [0.974, 6.256, 16.021], [6.457, 0.935, 21.681], [1.232, 0.146, 14.981], [3.167, 2.16, 18.639], [6.688, 2.749, 23.576], [9.319, 6.042, 23.105], [3.844, 0.937, 21.732], [4.045, 6.024, 23.617], [7.767, 2.799, 17.246], [2.719, 1.132, 23.378], [5.507, 2.251, 19.912], [1.196, 6.397, 14.076], [4.072, 1.419, 14.859], [4.046, 3.769, 16.436], [4.337, 6.566, 15.968], [7.196, 0.169, 14.646], [5.419, 10.088, 16.22], [6.776, 9.724, 12.225], [3.1, 2.992, 14.748], [6.427, 5.425, 14.016], [7.475, 7.906, 13.998], [4.475, 3.896, 13.178], [6.003, 1.68, 17.19], [9.248, 4.034, 17.969], [9.212, 9.707, 13.178], [10.312, 5.464, 19.968], [8.499, 7.763, 16.95], [8.13, 2.006, 14.114], [5.694, 7.176, 14.818], [8.568, 5.857, 13.898], [3.328, 5.297, 11.714], [8.222, 5.71, 11.841], [3.572, 9.839, 16.569], [9.438, 1.109, 16.112], [6.517, 9.394, 20.703]]}, "structure_after_r2SCAN": {"cell_angstrom": [10.5, 10.5, 29.0], "elements": "O O O Si O O O Si Si Si O O O O Si O O O O O O O O O O Si Si O O O Si Si O Si O O Si O O O Si Si Si O Si O O Si O O O O O O O O Si O Si O O Si Si O Si O Si Si O Si O O O Hf O O Hf O O Hf O O O Hf O O Hf Hf Hf O O Hf Hf O O O Hf Hf O O O O O O O Hf O Hf Hf Hf O O O O O O O Hf O O Hf O O Hf O Hf O O O Hf Hf O Hf O O O O O O O O Hf Hf O Mg O O O O U O U O O O O O O O Mg Mg Mg U U O O O O", "tags": "100111011010110110000010100110101110001000001010011100100010110000110111221221111112122221112211212222122111121212221111221121111111212112222121111111111111111111111111", "positions_angstrom": [[4.83, 8.949, 14.268], [8.244, 7.063, 5.015], [1.873, 1.411, 6.834], [0.302, 1.475, 14.912], [8.715, 8.426, 11.092], [2.599, 6.125, 9.889], [1.326, 9.439, 7.103], [6.977, 6.037, 10.769], [0.124, 3.099, 9.231], [7.905, 9.722, 8.31], [8.455, 3.627, 15.336], [9.821, 8.393, 6.293], [6.327, 7.514, 10.822], [1.971, 3.213, 12.519], [4.308, 3.884, 6.223], [1.746, 0.863, 11.532], [3.864, 3.84, 10.437], [9.495, 9.501, 8.64], [7.973, 9.884, 5.099], [5.726, 4.216, 5.5], [7.394, 2.097, 5.367], [3.8, 10.243, 7.328], [5.844, 5.052, 11.393], [7.485, 3.846, 7.416], [7.345, 5.744, 9.236], [7.238, 3.66, 5.803], [0.405, 1.994, 6.583], [10.462, 2.534, 10.748], [3.893, 6.893, 12.809], [1.698, 5.361, 7.57], [3.56, 8.421, 13.412], [2.68, 9.256, 7.951], [2.252, 8.265, 14.387], [2.063, 9.84, 11.123], [7.197, 3.225, 12.924], [7.784, 0.582, 7.429], [1.443, 4.853, 6.039], [3.001, 4.612, 5.529], [10.327, 1.858, 13.318], [8.394, 4.509, 5.025], [8.338, 4.94, 8.274], [3.43, 1.327, 7.224], [1.965, 6.646, 8.509], [0.536, 7.417, 8.566], [7.164, 8.889, 10.944], [4.382, 4.26, 7.827], [9.547, 4.31, 9.177], [0.031, 8.687, 7.696], [7.431, 8.528, 7.272], [1.738, 3.406, 9.049], [3.253, 9.304, 12.074], [1.498, 5.926, 12.183], [0.649, 3.451, 5.946], [0.347, 5.81, 5.236], [6.998, 9.783, 9.615], [4.195, 2.248, 6.136], [9.213, 5.822, 5.551], [9.158, 5.789, 7.178], [7.592, 9.559, 13.596], [9.852, 1.128, 5.703], [2.542, 4.883, 14.531], [0.866, 2.122, 12.03], [8.248, 0.815, 5.876], [3.086, 7.684, 7.89], [8.273, 8.459, 5.856], [10.147, 2.132, 7.979], [9.846, 8.704, 12.227], [3.402, 3.442, 8.95], [3.798, 1.894, 8.696], [6.073, 4.315, 12.869], [0.708, 9.028, 11.468], [2.411, 9.663, 9.539], [9.116, 1.108, 21.5], [5.193, 9.944, 22.201], [8.135, 6.858, 18.281], [3.919, 2.802, 23.399], [5.392, 6.265, 21.889], [9.431, 8.015, 21.084], [1.991, 6.446, 20.318], [1.764, 4.431, 19.587], [6.638, 4.345, 18.204], [8.817, 6.204, 15.711], [0.038, 10.414, 19.552], [2.812, 7.827, 23.145], [5.52, 10.252, 18.212], [1.024, 4.478, 21.706], [5.286, 2.732, 21.858], [7.746, 1.065, 23.037], [0.355, 6.474, 21.688], [0.778, 2.599, 20.027], [2.41, 7.814, 17.527], [1.926, 0.983, 19.335], [2.572, 4.481, 23.008], [3.373, 9.782, 23.594], [8.81, 3.924, 21.17], [7.157, 6.775, 20.71], [-0.046, 2.676, 21.966], [1.664, 9.272, 16.195], [5.992, 8.213, 22.69], [6.841, 6.052, 23.386], [3.778, 4.385, 21.363], [6.307, 4.45, 21.482], [10.182, 9.053, 16.581], [8.706, 9.586, 22.999], [1.118, 8.422, 22.236], [10.4, 4.629, 16.223], [1.324, 4.505, 17.632], [2.852, 5.909, 16.749], [8.419, 5.243, 19.457], [7.967, 7.686, 22.56], [10.057, 7.445, 13.215], [9.115, 2.735, 23.518], [4.963, 7.413, 19.044], [1.441, 2.811, 23.571], [1.543, 6.236, 23.45], [1.096, 0.819, 22.03], [2.796, 9.766, 19.702], [6.757, 8.105, 19.034], [8.343, 1.677, 18.393], [10.271, 4.94, 13.984], [10.204, 9.915, 21.437], [3.846, 7.855, 21.487], [1.286, 0.483, 17.479], [6.802, 0.719, 19.424], [6.13, 0.122, 23.776], [4.69, 3.577, 18.289], [6.516, 8.578, 16.469], [3.579, 5.217, 18.611], [8.087, 9.632, 18.331], [3.118, 7.861, 19.468], [9.688, 10.686, 17.735], [0.949, 2.885, 15.46], [7.878, 4.378, 22.884], [0.956, 6.325, 15.924], [6.409, 1.004, 21.472], [1.386, 0.323, 14.799], [3.043, 2.626, 18.945], [6.64, 2.817, 23.367], [9.271, 6.111, 22.896], [3.796, 1.006, 21.523], [3.997, 6.093, 23.408], [7.694, 3.09, 17.094], [2.672, 1.201, 23.169], [5.619, 2.343, 19.652], [1.171, 6.593, 14.03], [4.124, 1.533, 14.704], [3.91, 3.73, 16.41], [4.402, 6.467, 15.87], [7.151, 0.251, 14.604], [5.469, 10.348, 16.159], [6.722, 9.747, 12.223], [3.126, 3.08, 14.637], [6.445, 5.556, 13.908], [7.532, 8.003, 14.079], [4.532, 3.91, 13.135], [6.026, 1.881, 16.762], [9.203, 4.243, 17.817], [9.159, 9.869, 13.161], [10.291, 5.561, 19.811], [8.574, 7.931, 16.708], [8.202, 2.055, 14.09], [5.791, 7.288, 14.942], [8.579, 5.868, 13.798], [3.125, 5.228, 11.731], [8.257, 5.79, 11.748], [3.6, 10.064, 16.436], [9.467, 1.208, 15.795], [6.522, 9.45, 20.5]]}, "run_times": ["melt and quench of 2 cells with the learned potential PET-MAD, 64 runs (168 atoms): 2,465 to 4,937 s each on 4 vCPUs (AMD EPYC, Intel Xeon).", "r²SCAN relaxation, 128 runs (168 atoms): 427 to 2,432 s each on 16 vCPUs (AMD EPYC, Intel Xeon).", "HSE06 single point, 4 runs (168 atoms): 837 to 1,033 s each on 16 vCPUs (AMD EPYC)."]}